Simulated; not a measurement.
{"formula": "K2Ag2Te3", "space_group": "Cmcm", "property": "electric field gradients and quadrupole couplings", "method": {"name": "r²SCAN+rVV10", "program": "dft", "known_error": "In our tests on 74 crystals, 83 quadrupole couplings of various elements lay typically 10% from the measured ones, and within 25% four times in five, though small ones can be far off."}, "notes": ["The gradients are for atoms at rest. Vzz is the tensor's principal value of largest size. A coupling is the size of eQVzz/h, for the isotope's tabulated quadrupole moment Q (Stone, IAEA, INDC(NDS)-0833, 2021). A site's number counts its element's sites in the structure's order.", "Spin–orbit coupling is left out, which can move the gradients at and beside Te. In our tests it moved some heavy elements' by next to nothing, and Bi's in Bi₂Se₃ by over half.", "The remaining notes are on the crystal's structure and ground state.", "r²SCAN+rVV10 puts Cu's and Ag's filled d levels too high, so such a compound's gap is typically 0.6 to 1.1 eV too narrow, and can close."], "caution": "Some of these results are doubtful; see the notes after them.", "values": {"sites": {"K1": {"Vzz_1e21_V_per_m2": -0.72, "asymmetry": 0.73, "Vzz_axis": "along a", "isotope": "39K", "quadrupole_coupling_size_MHz": 1.05, "highest_NQR_line_MHz": 0.571}, "K2": {"Vzz_1e21_V_per_m2": -0.56, "asymmetry": 0.96, "Vzz_axis": "along a", "isotope": "39K", "quadrupole_coupling_size_MHz": 0.821, "highest_NQR_line_MHz": 0.47}, "Ag": {"Vzz_1e21_V_per_m2": -3.73, "asymmetry": 0.95}, "Te1": {"Vzz_1e21_V_per_m2": 17.9, "asymmetry": 0.63}, "Te2": {"Vzz_1e21_V_per_m2": 80.2, "asymmetry": 0.29}}}, "structure": {"cell": {"a": 5.016, "b": 24.326, "c": 7.066}, "sites": [["K", "4c", 0, 0.0206, 0.25], ["K", "4c", 0, 0.8333, 0.25], ["Ag", "8f", 0, 0.3042, 0.5513], ["Te", "4c", 0, 0.2256, 0.25], ["Te", "8f", 0, 0.4154, 0.0504]], "relaxed_in": "r²SCAN+rVV10", "starting_structure": "a calculated one from the Alexandria database"}, "ground_state": {"method": "r²SCAN+rVV10", "program": "dft", "energy_above_hull_meV_per_atom": 45, "magnetic_order": "none"}, "notes_on_the_results": {"notes": ["At Ag, Te1 and Te2, a coarser mesh of k-points may change the gradient by up to a quarter, or by 0.04 × 10²¹ V/m² where it is small.", "Where the asymmetry is near 1, Vzz's sign and axis say little."]}, "run_times": {"this_property": ["r²SCAN+rVV10 single point with electric field gradients, 2 runs (14 atoms): 19 s (200 k-points) and 53 s (450 k-points) on 16 vCPUs (Intel Xeon)."]}}